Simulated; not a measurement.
{"formula": "NdZnAsO", "space_group": "P4/nmm", "property": "surface energy and band edges", "of": {"face": "(1 0 1)", "termination": "As, with ZnO at 0.64 Å beneath it as cut"}, "method": {"name": "r²SCAN on a slab, with HSE06 for the band edges that are marked so", "program": "our DFT code", "known_error": "In our tests on ten faces, ionisation energies were on average 0.4 eV off in HSE06 and 0.8 in r²SCAN, and up to 1.1 and 1.7 too low (MgO), and seven faces' affinities 0.3 and 0.4 eV off on average, and up to 0.9 and 1.2; the surface energy is untested."}, "notes": ["The band edges are the crystal's own, and leave out the face's states in the gap.", "The cut breaks 10.0 Nd–As (3.36 Å), 5.0 Nd–O (2.34 Å) and 5.0 Zn–As (2.55 Å) bonds per nm², besides 5.0 Zn–Zn (2.86 Å) contacts, for the two new faces together.", "The band edges leave out the 4f levels of Nd, which may really lie in the gap and set the ionisation energy or the affinity.", "The slab is bare and stoichiometric. A learned potential (PET-OMat) chose its cut and starting positions, from which r²SCAN relaxed it, with its middle held. A reconstruction may have been missed.", "The remaining notes are on the crystal's structure and ground state.", "Nd is calculated as trivalent, with its 4f electrons held in the core, so their moment and levels are left out. Its PAW file is pslibrary's, regenerated with an added f projector that was set by agreement with VASP.", "The gap in r²SCAN is typically 20 to 30% too narrow, by our tests."], "values": {"surface_energy_J_per_m2": 0.93, "ionisation_energy_eV": 4.77, "electron_affinity_eV": 3.58, "ionisation_energy_hse06_eV": 4.98, "electron_affinity_hse06_eV": 3.37, "gap_at_face_eV": 1.02, "filled_surface_states_above_valence_top_eV": 0.18, "tensile_surface_stress_averaged_over_directions_N_per_m": 1.0, "outer_atoms_move_out_from_slab_middle_A": {"As": 0.04}}, "structure": {"origin_choice": 2, "cell": {"a": 4.038, "c": 9.046}, "sites": [["Nd", "2c", 0.25, 0.25, 0.3693], ["Zn", "2a", 0.75, 0.25, 0], ["As", "2c", 0.25, 0.25, 0.8274], ["O", "2b", 0.75, 0.25, 0.5]], "relaxed_in": "r²SCAN", "starting_structure": "a calculated one from the Materials Project", "slab": {"atoms": 40, "thickness_A": 18.4, "surface_cell": {"a": 4.04, "b": 9.91, "gamma": 90.0}}}, "ground_state": {"method": "r²SCAN", "program": "our DFT code", "energy_above_hull_meV_per_atom": 0, "magnetic_order_without_4f_moments": "none"}, "notes_on_the_results": {"notes": ["Another cut of this face gives 0.92 J/m²."]}, "run_times": {"this_property": ["The learned potential PET-OMat, first guess at the structure, which DFT may not use (8 atoms): 11 s on 4 vCPUs (AMD EPYC).", "The learned potential PET-OMat, screening and relaxations of candidate slabs, 3 runs (at most 128 atoms): from 29 s (1 face) to 2.2 min (12 faces) on 16 vCPUs, summing to 3.5 min.", "Our DFT code, r²SCAN relaxation in a fixed cell, 8 runs (8 k-points, cell with vacuum): from 15 s (24 atoms, 6 steps) to 41 s (48 atoms, 5 steps) on 16 vCPUs (AMD EPYC), summing to 3.4 min.", "Our DFT code, r²SCAN single point, 11 runs: from 8 s (8 atoms, 80 k-points) to 50 s (32 atoms, 10 k-points, cell with vacuum) on 4 vCPUs (AMD EPYC), summing to 4.3 min.", "Our DFT code, r²SCAN single point, 4 runs (cell with vacuum): from 18 s (40 atoms, 15 k-points) to 25 s (48 atoms, 10 k-points) on 16 vCPUs (AMD EPYC), summing to 80 s.", "Our DFT code, r²SCAN single point with band energies, 4 runs (bands at 21 k-points, cell with vacuum): from 32 s (40 atoms, 15 k-points) to 66 s (48 atoms, 10 k-points) on 16 vCPUs (AMD EPYC), summing to 2.9 min.", "Our DFT code, r²SCAN single point with band energies, 2 runs (8 atoms, bands at 1 k-point): 6 s (75 k-points) and 7 s (147 k-points) on 4 vCPUs (AMD EPYC).", "Our DFT code, HSE06 single point with band energies (8 atoms, 147 k-points, bands at 1 k-point): 63 s on 16 vCPUs (AMD EPYC).", "Our DFT code, HSE06 single point, 4 runs (cell with vacuum): from 4.3 min to 5.3 min (both of those: 24 atoms, 6 k-points) on 16 vCPUs, summing to 20 min.", "Together these used 8.8 vCPU-hours.", "These runs were for 4 cuts of its faces together."]}}